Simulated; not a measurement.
{"material": "Pm-3m ThTe(110) on Pnma Nb₂C(011)", "family": "joints between two conductors", "design": {"substrate": "Nb2C", "film": "ThTe", "fit": 1}, "method": "One abrupt interface between two stoichiometric slabs in vacuum, at 0 K, with the film strained to the substrate. Indices are on the axes of each space group's standard setting. Each crystal was relaxed beforehand in r²SCAN+rVV10 in VASP. The learned potential PET-MAD ranked its faces and endings, and with D3 chose the arrangement, and but for magnetic metals and some other magnets set the film's thinning and inner displacements and each slab's far face, which DFT holds as they are. r²SCAN+rVV10 in our DFT code (PAW, 480 eV, dipole correction) relaxed up to 6 Å on each side of the interface, and the same atoms of each slab alone, for up to three pairs of endings. The values are those of the pair with the highest work of separation less the cost of its two cuts, which is the potential's less what the bare slabs gain in DFT.", "check_against_measurements": {"summary": "The works were compared with published values for 30 pairs. The 6 pairs of solid elements, whose values rest on estimated surface energies, were 0.27 J/m² off (root mean square), but the 24 of a metal on a carbide, nitride or boride, mostly measured as liquid drops and then raised by 28% (the median by which the solid metals' calculated surface energies exceed their liquids' measured surface tensions), were 1.3 J/m² too high on average, and their differences hardly beat predicting none (1.15 against 1.26 J/m²). The work functions of 41 faces, nearly all of elements, were 0.31 eV off, and 0.11 eV too low on average. Works between other compounds, and the distance, are unchecked. About a fifth of the library was added after this comparison: most of its magnets, ordered alloys and semimetals, every crystal of over 24 atoms, and those with Pr, Nd or a noble gas.", "properties": {"work of separation": {"bar": "missed, with an error in a change of 1.18 J/m², against a bar of 0.45 and 1.44 for predicting no change", "least_change_taken_as_resolved": "1.45 J/m²"}, "contact potential": {"bar": "missed, with an error in a change of 0.41 eV, against a bar of 0.30 and 0.82 for predicting no change", "least_change_taken_as_resolved": "0.45 eV"}}}, "warnings": ["Nothing tests how far the two crystals would react in time, or whether this interface could be grown. Other faces, endings or oxygen contents can give very different values."], "caution": "Some of these results are doubtful; see the notes after them.", "substrate": {"formula": "Nb2C", "space_group": "Pnma", "lattice_lengths_A": [10.951, 3.088, 4.964], "face": "(011)", "cells_in_the_ending": 1, "outer_planes_before_relaxing": "Nb₂, C₂ at 0.6 Å, Nb₄ at 1.3 Å, C₂ at 1.9 Å (the cut goes through a plane of Nb₄, and leaves it partly filled, with Nb₂)", "on_the_relaxed_bare_face": "each element's outermost atom lies at a depth of 0.0 Å for Nb and 0.3 Å for C", "bare_work_function_eV": 3.9}, "film": {"formula": "ThTe", "space_group": "Pm-3m", "lattice_lengths_A": [3.852, 3.852, 3.852], "face": "(110)", "cells_in_the_ending": 1, "outer_planes_before_relaxing": "ThTe, ThTe at 2.7 Å", "on_the_relaxed_bare_face": "each element's outermost atom lies at a depth of 0.0 Å for Te and 0.3 Å for Th", "note": "The lattice lengths are the unstrained crystal's, and the bare levels the strained film's.", "bare_work_function_eV": 2.62}, "fit": "6 cells of ThTe(110) on 2 of Nb₂C(011), with [1-10] along [100], in 128.0 Å² and 180 atoms; the film is strained by +1.2% and +0.5% in the plane and −0.7% along its normal", "values": {"work_of_separation_J_per_m2": 2.16, "shortest_distance_across_A": 2.48, "contact_potential_eV": -1.27}, "standard_errors": {}, "definitions": {"work_of_separation_J_per_m2": "The energy to part the interface into two relaxed slabs, with the film still strained.", "shortest_distance_across_A": "The shortest distance between an atom of the substrate and one of the film.", "contact_potential_eV": "The film's work function less the substrate's, on the bare faces that join."}, "search": ["the learned potential PET-MAD, with D3's dispersion, relaxed 32 placings, and has a work of separation of 2.17 J/m² for this one", "Nb₂C ends, before relaxing and in one cell of its face, in Nb₂, C₂ at 0.6 Å, Nb₄ at 1.3 Å, C₂ at 1.9 Å (the cut goes through a plane of Nb₄, and leaves it partly filled, with Nb₂)", "ThTe ends, before relaxing and in one cell of its face, in ThTe, ThTe at 2.7 Å"], "other_endings": [], "bonding": "shortest distance across 2.48 Å (Th–C, the film's atom first); contacts within 1.17 times their covalent radii and 0.7 Å of both atoms' shortest: Th–C 3.9 per nm² at 2.48–2.97 Å, Te–Nb 4.7 per nm² at 2.69–3.23 Å, Th–Nb 7.0 per nm² at 2.87–3.56 Å", "structure": {"cell_A": [[0.0, 10.951, 0.0], [-11.692, 0.0, 0.0], [0.0, 0.0, 38.4]], "symbols": "Nb Nb C C Nb Nb Nb Nb C C Nb Nb Nb Nb C C Nb Nb Nb Nb C C Nb Nb Nb Nb C C Nb Nb Nb Nb C C Nb Nb Nb Nb C C Nb Nb Nb Nb C C Nb Nb Nb Nb C C Nb Nb Nb Nb C C Nb Nb Nb Nb C C Nb Nb Nb Nb C C Nb Nb Nb Nb C C Nb Nb Nb Nb C C Nb Nb Nb Nb C C Nb Nb Nb Nb C C Nb Nb Nb Nb C C Nb Nb Nb Nb C C Nb Nb Nb Nb C C Nb Nb Nb Nb C C Nb Nb Th Te Th Te Th Te Th Te Th Te Th Te Th Te Th Te Th Te Th Te Th Te Th Te Th Te Th Te Th Te Th Te Th Te Th Te Th Te Th Te Th Te Th Te Th Te Th Te Th Te Th Te Th Te Th Te Th Te Th Te", "substrate_atoms": 120, "positions_from_the_learned_potential_A": [[-1.92, 8.67, 6.52], [-4.85, 7.76, 6.51], [-0.88, 6.78, 6.81], [-3.8, 9.65, 6.8], [-2.87, 0.43, 7.58], [-5.79, 5.05, 7.58], [-5.68, 10.44, 7.54], [-2.76, 5.98, 7.54], [-1.77, 4.09, 8.05], [-4.69, 1.38, 8.05], [-0.75, 2.23, 8.69], [-3.67, 3.24, 8.69], [-3.62, 8.68, 8.89], [-0.69, 7.74, 8.89], [-2.59, 6.8, 9.49], [-5.52, 9.62, 9.49], [-4.5, 0.49, 10.13], [-1.58, 4.98, 10.13], [-1.58, 10.46, 10.07], [-4.5, 5.96, 10.07], [-3.48, 4.11, 10.69], [-0.56, 1.37, 10.69], [-2.45, 2.23, 11.33], [-5.38, 3.24, 11.33], [-5.28, 8.71, 11.44], [-2.35, 7.72, 11.44], [-4.24, 6.84, 12.07], [-1.32, 9.59, 12.07], [-0.32, 0.5, 12.68], [-3.24, 4.97, 12.68], [-3.22, 10.45, 12.7], [-0.29, 5.98, 12.7], [-5.14, 4.11, 13.32], [-2.22, 1.36, 13.32], [-4.1, 2.23, 13.95], [-1.18, 3.24, 13.96], [-1.08, 8.73, 14.06], [-4.0, 7.72, 14.06], [-0.05, 6.88, 14.73], [-2.96, 9.59, 14.71], [-1.95, 0.5, 15.35], [-4.87, 4.99, 15.26], [-4.87, 10.46, 15.27], [-1.94, 6.01, 15.28], [-0.94, 4.16, 15.93], [-3.85, 1.33, 15.94], [-5.76, 2.21, 16.48], [-2.83, 3.23, 16.5], [-2.77, 8.75, 16.73], [-5.69, 7.76, 16.69], [-1.81, 6.9, 17.41], [-4.67, 9.6, 17.32], [-3.7, 0.49, 17.9], [-0.75, 5.04, 17.89], [-0.68, 10.51, 18.06], [-3.73, 5.93, 17.63], [-2.67, 4.27, 18.51], [-5.59, 1.34, 18.59], [-1.53, 2.38, 18.94], [-4.5, 3.24, 18.95], [-7.77, 8.67, 6.52], [-10.69, 7.76, 6.51], [-6.73, 6.78, 6.81], [-9.65, 9.65, 6.8], [-8.72, 0.43, 7.58], [-11.64, 5.05, 7.58], [-11.53, 10.44, 7.54], [-8.6, 5.98, 7.54], [-7.61, 4.09, 8.05], [-10.54, 1.38, 8.05], [-6.6, 2.23, 8.69], [-9.52, 3.24, 8.69], [-9.47, 8.68, 8.89], [-6.54, 7.74, 8.89], [-8.44, 6.8, 9.49], [-11.36, 9.62, 9.49], [-10.35, 0.49, 10.13], [-7.42, 4.98, 10.13], [-7.42, 10.46, 10.07], [-10.35, 5.96, 10.07], [-9.33, 4.11, 10.69], [-6.41, 1.37, 10.69], [-8.3, 2.23, 11.33], [-11.22, 3.24, 11.33], [-11.12, 8.71, 11.44], [-8.2, 7.72, 11.44], [-10.09, 6.84, 12.07], [-7.16, 9.59, 12.07], [-6.17, 0.5, 12.68], [-9.09, 4.97, 12.68], [-9.06, 10.45, 12.7], [-6.14, 5.98, 12.7], [-10.99, 4.11, 13.32], [-8.07, 1.36, 13.32], [-9.97, 2.22, 13.94], [-7.03, 3.23, 13.9], [-6.94, 8.73, 14.07], [-9.86, 7.72, 14.08], [-5.9, 6.87, 14.68], [-8.84, 9.58, 14.75], [-7.82, 0.48, 15.34], [-10.75, 5.0, 15.3], [-10.75, 10.44, 15.32], [-7.79, 6.01, 15.26], [-6.79, 4.12, 15.82], [-9.74, 1.32, 15.92], [-11.6, 2.25, 16.57], [-8.7, 3.21, 16.4], [-8.63, 8.72, 16.79], [-11.58, 7.74, 16.79], [-7.55, 6.88, 17.37], [-10.57, 9.59, 17.37], [-9.53, 0.49, 17.89], [-6.58, 4.91, 17.71], [-6.5, 10.47, 17.93], [-9.43, 5.96, 17.73], [-8.46, 4.22, 18.33], [-11.32, 1.4, 18.63], [-7.53, 2.34, 18.8], [-10.29, 3.4, 19.04], [-6.42, 1.25, 31.55], [-8.37, 3.99, 31.89], [-6.41, 3.99, 29.09], [-8.36, 1.25, 29.04], [-6.41, 1.24, 26.38], [-8.36, 3.98, 26.38], [-6.49, 4.04, 23.82], [-8.35, 1.13, 23.67], [-6.22, 1.08, 21.12], [-8.31, 3.91, 21.18], [-6.42, 6.73, 31.55], [-8.37, 9.47, 31.89], [-6.41, 9.46, 29.09], [-8.36, 6.72, 29.04], [-6.41, 6.72, 26.38], [-8.36, 9.46, 26.38], [-6.34, 9.39, 23.71], [-8.37, 6.81, 23.48], [-6.61, 6.96, 19.89], [-8.37, 9.66, 20.09], [-10.32, 1.25, 31.55], [-0.57, 3.99, 31.89], [-10.31, 3.99, 29.09], [-0.57, 1.25, 29.04], [-10.31, 1.24, 26.38], [-0.56, 3.98, 26.38], [-10.31, 3.97, 23.71], [-0.56, 1.24, 23.74], [-10.41, 1.09, 21.02], [-0.56, 4.06, 21.08], [-10.32, 6.73, 31.55], [-0.57, 9.47, 31.89], [-10.31, 9.46, 29.09], [-0.57, 6.72, 29.04], [-10.31, 6.72, 26.38], [-0.56, 9.46, 26.38], [-10.37, 9.42, 23.7], [-0.53, 6.71, 23.63], [-10.34, 6.75, 20.54], [-0.61, 9.38, 20.83], [-2.52, 1.25, 31.55], [-4.47, 3.99, 31.89], [-2.52, 3.99, 29.09], [-4.47, 1.25, 29.04], [-2.51, 1.24, 26.38], [-4.46, 3.98, 26.38], [-2.45, 4.04, 23.79], [-4.47, 1.27, 23.81], [-2.61, 1.04, 21.19], [-4.54, 4.26, 21.43], [-2.52, 6.73, 31.55], [-4.47, 9.47, 31.89], [-2.52, 9.46, 29.09], [-4.47, 6.72, 29.04], [-2.51, 6.72, 26.38], [-4.46, 9.46, 26.38], [-2.53, 9.39, 23.68], [-4.43, 6.73, 23.82], [-2.47, 6.69, 20.11], [-4.5, 9.28, 20.96]], "relaxed_positions_A": [[-1.92, 8.67, 6.52], [-4.85, 7.76, 6.51], [-0.88, 6.78, 6.81], [-3.8, 9.65, 6.8], [-2.87, 0.43, 7.58], [-5.79, 5.05, 7.58], [-5.68, 10.44, 7.54], [-2.76, 5.98, 7.54], [-1.77, 4.09, 8.05], [-4.69, 1.38, 8.05], [-0.75, 2.23, 8.69], [-3.67, 3.24, 8.69], [-3.62, 8.68, 8.89], [-0.69, 7.74, 8.89], [-2.59, 6.8, 9.49], [-5.52, 9.62, 9.49], [-4.5, 0.49, 10.13], [-1.58, 4.98, 10.13], [-1.58, 10.46, 10.07], [-4.5, 5.96, 10.07], [-3.48, 4.11, 10.69], [-0.56, 1.37, 10.69], [-2.45, 2.23, 11.33], [-5.38, 3.24, 11.33], [-5.28, 8.71, 11.44], [-2.35, 7.72, 11.44], [-4.24, 6.84, 12.07], [-1.32, 9.59, 12.07], [-0.32, 0.5, 12.68], [-3.24, 4.97, 12.68], [-3.22, 10.45, 12.7], [-0.29, 5.98, 12.7], [-5.14, 4.11, 13.32], [-2.22, 1.36, 13.32], [-4.11, 2.23, 13.95], [-1.19, 3.24, 13.95], [-1.08, 8.73, 14.07], [-3.98, 7.7, 14.08], [-0.04, 6.88, 14.72], [-2.96, 9.59, 14.71], [-1.95, 0.5, 15.35], [-4.88, 4.98, 15.28], [-4.87, 10.47, 15.27], [-1.93, 5.99, 15.28], [-0.94, 4.14, 15.92], [-3.86, 1.34, 15.94], [-5.76, 2.24, 16.54], [-2.82, 3.24, 16.53], [-2.77, 8.73, 16.74], [-5.68, 7.77, 16.59], [-1.8, 6.93, 17.45], [-4.69, 9.58, 17.33], [-3.71, 0.48, 17.91], [-0.73, 5.06, 17.86], [-0.66, 10.51, 18.1], [-3.73, 5.92, 17.61], [-2.67, 4.26, 18.55], [-5.59, 1.3, 18.64], [-1.55, 2.34, 18.97], [-4.52, 3.22, 18.94], [-7.77, 8.67, 6.52], [-10.69, 7.76, 6.51], [-6.73, 6.78, 6.81], [-9.65, 9.65, 6.8], [-8.72, 0.43, 7.58], [-11.64, 5.05, 7.58], [-11.53, 10.44, 7.54], [-8.6, 5.98, 7.54], [-7.61, 4.09, 8.05], [-10.54, 1.38, 8.05], [-6.6, 2.23, 8.69], [-9.52, 3.24, 8.69], [-9.47, 8.68, 8.89], [-6.54, 7.74, 8.89], [-8.44, 6.8, 9.49], [-11.36, 9.62, 9.49], [-10.35, 0.49, 10.13], [-7.42, 4.98, 10.13], [-7.42, 10.46, 10.07], [-10.35, 5.96, 10.07], [-9.33, 4.11, 10.69], [-6.41, 1.37, 10.69], [-8.3, 2.23, 11.33], [-11.22, 3.24, 11.33], [-11.12, 8.71, 11.44], [-8.2, 7.72, 11.44], [-10.09, 6.84, 12.07], [-7.16, 9.59, 12.07], [-6.17, 0.5, 12.68], [-9.09, 4.97, 12.68], [-9.06, 10.45, 12.7], [-6.14, 5.98, 12.7], [-10.99, 4.11, 13.32], [-8.07, 1.36, 13.32], [-9.97, 2.22, 13.95], [-7.03, 3.24, 13.93], [-6.93, 8.74, 14.05], [-9.85, 7.72, 14.06], [-5.9, 6.84, 14.65], [-8.84, 9.59, 14.71], [-7.81, 0.49, 15.31], [-10.73, 5.01, 15.3], [-10.76, 10.45, 15.32], [-7.79, 6.0, 15.27], [-6.79, 4.13, 15.89], [-9.74, 1.33, 15.93], [-11.6, 2.25, 16.59], [-8.7, 3.24, 16.46], [-8.65, 8.72, 16.73], [-11.57, 7.75, 16.76], [-7.59, 6.87, 17.28], [-10.54, 9.59, 17.38], [-9.52, 0.49, 17.87], [-6.61, 4.99, 17.81], [-6.55, 10.51, 17.84], [-9.48, 5.96, 17.83], [-8.5, 4.22, 18.4], [-11.32, 1.36, 18.66], [-7.53, 2.32, 18.85], [-10.34, 3.38, 19.07], [-6.55, 0.89, 31.83], [-8.5, 3.62, 32.17], [-6.55, 3.62, 29.38], [-8.5, 0.88, 29.32], [-6.54, 0.88, 26.66], [-8.49, 3.62, 26.66], [-6.57, 3.62, 23.99], [-8.47, 0.87, 24.01], [-6.42, 0.76, 21.08], [-8.49, 3.58, 21.37], [-6.55, 6.36, 31.83], [-8.5, 9.1, 32.17], [-6.55, 9.1, 29.38], [-8.5, 6.35, 29.32], [-6.54, 6.35, 26.66], [-8.49, 9.09, 26.66], [-6.52, 9.04, 23.92], [-8.54, 6.36, 24.01], [-6.8, 7.78, 19.45], [-8.63, 9.25, 21.42], [-10.45, 0.89, 31.83], [-0.7, 3.62, 32.17], [-10.44, 3.62, 29.38], [-0.7, 0.88, 29.32], [-10.44, 0.88, 26.66], [-0.69, 3.62, 26.66], [-10.42, 3.62, 23.94], [-0.7, 0.87, 23.99], [-10.52, 0.94, 21.06], [-0.6, 3.72, 21.33], [-10.45, 6.36, 31.83], [-0.7, 9.1, 32.17], [-10.44, 9.1, 29.38], [-0.7, 6.35, 29.32], [-10.44, 6.35, 26.66], [-0.69, 9.09, 26.66], [-10.48, 9.08, 23.93], [-0.66, 6.37, 23.98], [-10.34, 6.4, 20.88], [-0.68, 9.09, 20.99], [-2.66, 0.89, 31.83], [-4.6, 3.62, 32.17], [-2.65, 3.62, 29.38], [-4.6, 0.88, 29.32], [-2.64, 0.88, 26.66], [-4.59, 3.62, 26.66], [-2.6, 3.65, 24.01], [-4.59, 0.86, 24.05], [-2.66, 0.84, 21.3], [-4.56, 3.66, 21.6], [-2.66, 6.36, 31.83], [-4.6, 9.1, 32.17], [-2.65, 9.1, 29.38], [-4.6, 6.35, 29.32], [-2.64, 6.35, 26.66], [-4.59, 9.09, 26.66], [-2.64, 9.06, 23.9], [-4.58, 6.35, 24.08], [-2.56, 6.18, 20.22], [-4.49, 9.06, 21.28]], "largest_force_eV_per_A": 0.052}, "notes_on_the_results": {"warnings": ["The joined cell has rearranged, moving an atom of Th in ThTe by 2.3 Å, and another search could end elsewhere.", "The crystals have begun to react or mix, and the values include that. These atoms have lost at least half of their shortest bonds to their own crystal, and are bonded to the other: 1 Th of ThTe (from Te to C)."]}, "run_times": ["structure search with the learned potential PET-MAD and D3 (180 atoms): 336 s on 16 vCPUs (AMD EPYC).", "r²SCAN+rVV10 relaxation of a slab in our DFT code, 3 runs (60 to 180 atoms): 53 to 3,272 s each on 16 vCPUs (Intel Xeon).", "r²SCAN+rVV10 single point of a slab in our DFT code (180 atoms): 354 s on 60 vCPUs (AMD EPYC).", "r²SCAN+rVV10 single point of a slab in our DFT code, 2 runs (60 to 120 atoms): 97 to 134 s each on 16 vCPUs (Intel Xeon)."]}